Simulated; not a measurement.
{"formula": "Sc6Si2PSe3", "space_group": "C2/m", "property": "plasma frequency and Fermi velocity", "method": {"name": "r²SCAN", "program": "The DFT code and BoltzTraP2 26.3.1", "known_error": "In our tests on 28 metals, its plasma frequencies missed the measured ones by 13% in the median and were mostly too high, most of all in the magnets Fe and FeSn, at 1.7 and 2.6 times the measured."}, "notes": ["BoltzTraP2 interpolated the bands from 614 irreducible k-points. The sums over the Fermi surface are at 300 K, without spin–orbit coupling. The plasma frequency is Drude's, unscreened. All electrons are taken to have one mean free path λ, which isn't calculated. Correlations that make electrons heavier are left out."], "values": {"plasma_frequency_eV": 3.17, "rms_fermi_velocity_1e5_m_per_s": 6.09, "resistivity_times_mean_free_path_1e-16_ohm_m2": 30.5, "lowest_plasma_frequency_eV": 2.84, "highest_plasma_frequency_eV": 3.39, "resistivity_times_mean_free_path_along_best_axis_1e-16_ohm_m2": 26.4, "resistivity_times_mean_free_path_along_worst_axis_1e-16_ohm_m2": 38.1}, "structure": {"cell": {"a": 16.878, "b": 3.836, "c": 7.761, "beta": 104.14}, "sites": [["Sc", "4i", 0.162, 0, 0.0925], ["Sc", "4i", 0.1689, 0, 0.5758], ["Sc", "4i", 0.495, 0, 0.7618], ["Si", "4i", 0.3332, 0, 0.6664], ["P", "2a", 0, 0, 0], ["Se", "2c", 0, 0, 0.5], ["Se", "4i", 0.3344, 0, 0.1651]], "relaxed_in": "r²SCAN", "starting_structure": "a calculated one from the Alexandria database"}, "ground_state": {"method": "r²SCAN", "program": "dft", "energy_above_hull_meV_per_atom": 30, "magnetic_order": "none"}, "notes_on_the_results": {"notes": ["The plasma frequency is 3.39 eV along b, 3.25 at 25° from the normal to the ab plane and 2.84 at 3° from [10−1], with a root mean square of 3.17. On their own k-mesh, these sums have 0.21 states per eV and atom at the Fermi level.", "The resistivity times λ is 26.4 × 10⁻¹⁶ Ω m² along b, 29.2 at 20° from the normal to the ab plane and 38.1 at 2° from [10−1], with a harmonic mean of 30.5."]}, "run_times": {"this_property": ["r²SCAN single point with band energies, 5 runs (12 atoms, 200 k-points): from 8 s (bands at 86 k-points) to 26 s (bands at 614 k-points) on 16 vCPUs (AMD EPYC), summing to 81 s.", "BoltzTraP2, band interpolation and Boltzmann transport, 3 runs (12 atoms): from 3 s (5 bands, 262 irreducible k-points) to 4 s (5 bands, 614 irreducible k-points) on 4 vCPUs (AMD EPYC), summing to 11 s.", "Together these used 22 vCPU-minutes."]}}